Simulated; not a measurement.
{"formula": "Cr2O5", "space_group": "P2_12_12_1", "property": "relaxed structure and formation energy", "method": {"name": "r²SCAN+U (U = 1 eV on Cr)", "program": "dft", "known_error": "On oxides and halides with a U in our tests, it missed measured formation enthalpies by 0.03 eV per atom and volumes by 1% on average. Its competing phases and elements may have used any of our builds. Put on one zero, their energies agreed within 0.13 meV per atom in nine of ten, but about one magnetic run in fifty ended in another state."}, "notes": ["The hull is built from a list of measured and predicted phases of these elements, in the same method. Most of those were relaxed by a learned potential and then loosely by DFT, which in a few left the potential's cell as it was.", "The energies of the metals with a U, and of O₂, F₂ and Cl₂, each have a shift that is fitted to measured formation enthalpies.", "A label such as Cr1 counts that element's sites, in the structure's order.", "The formation energy is relative to Cr's fitted energy and O₂'s fitted energy.", "r²SCAN+U can choose the wrong magnetic order, or give one to a crystal that really has none."], "caution": "Some of these results are doubtful; see the notes after them.", "values": {"formation_energy_eV_per_atom": -1.728, "energy_above_hull_meV_per_atom": 60, "band_gap_eV": 0.52, "gap_is_direct": false, "least_direct_gap_eV": 0.72, "density_g_per_cm3": 3.17, "volume_Å3_per_atom": 13.75, "magnetic_order": "ferromagnetic", "kind_of_order_is_decided_in_this_method": false, "net_moment_μB_per_formula_unit": 2.0, "dimensions_of_bonding": 3, "is_polar": false, "nearest_neighbours_Å": {"Cr–O": 1.63}, "neighbours": {"Cr1": "4 O (1 at 1.63, 2 at 1.64 and 1 at 1.65 Å) [CrO₄ tetrahedron]", "Cr2": "6 O at 1.77 to 2.00 Å [CrO₆ octahedron, uneven bonds, angles 84 to 98°]", "O1, O3, O4 and O5": "2 Cr (1 at 1.63 to 1.65 and 1 at 1.93 to 2.00 Å) (128 to 146° apart)", "O2": "2 Cr at 1.77 and 1.80 Å (138° apart)"}, "shortest_distances_of_other_pairs_Å": {"Cr–Cr": 3.23}, "lowest_mixture_of_other_formulas": [{"formula": "Cr5O12", "space_group": "Pbcn", "share_of_atoms": 0.971, "formation_energy_eV_per_atom": -1.84, "structure_is_from": "the Materials Project"}, {"formula": "O2", "share_of_atoms": 0.029}], "energy_above_that_mixture_meV_per_atom": 60}, "structure": {"cell": {"a": 4.854, "b": 8.609, "c": 9.212}, "sites": [["Cr", "4a", 0.1023, 0.03, 0.2798], ["Cr", "4a", 0.1166, 0.6573, 0.911], ["O", "4a", 0.038, 0.0089, 0.455], ["O", "4a", 0.0786, 0.3144, 0.5194], ["O", "4a", 0.1809, 0.1037, 0.7268], ["O", "4a", 0.1844, 0.5166, 0.3135], ["O", "4a", 0.2298, 0.2051, 0.259]], "relaxed_in": "r²SCAN+U (U = 1 eV on Cr)", "before_relaxation": {"source": "a calculated one from the Materials Project", "space_group": "P2_12_12_1", "cell": {"a": 4.988, "b": 9.047, "c": 9.285}, "sites": [["Cr", "4a", 0.1149, 0.0308, 0.2823], ["Cr", "4a", 0.1169, 0.6602, 0.9072], ["O", "4a", 0.0395, 0.0141, 0.4572], ["O", "4a", 0.0938, 0.3071, 0.5309], ["O", "4a", 0.1483, 0.0913, 0.7395], ["O", "4a", 0.1547, 0.5034, 0.3196], ["O", "4a", 0.2193, 0.2047, 0.2595]]}}, "notes_on_the_results": {"notes": ["DFT reaches this structure both by itself and after a learned potential has taken the relaxation's first steps. No distortion of lower symmetry was looked for, except any that an order of spins or orbitals brings, so the crystal may be unstable against one.", "Through its 4 O, Cr1 shares corners with 4 Cr (Cr–O–Cr 128 to 146°). Through its 6 O, Cr2 shares corners with 6 Cr (Cr–O–Cr 128 to 146°).", "Another structure of this formula, one from the Materials Project in space group Pmmn, lies 19 meV per atom above the crystal.", "The magnetic order is undecided, since the lowest states are too close to rank with confidence.", "Occupations of the d shells' natural orbitals, out of 1 for each spin, with U = 1 eV on Cr: Cr1, majority 0.47, 0.46, 0.45, 0.44, 0.41 and minority 0.44, 0.42 × 2, 0.40, 0.38; Cr2, majority 0.95, 0.85, 0.65, 0.41, 0.36 and minority 0.30, 0.28, 0.16, 0.14, 0.12.", "The electrons with a U may settle in several states, and this is the lowest that a search found in this cell.", "The band gap is indirect, from the zone-boundary point k = (0.5, 0, 0.5) to Γ. Both edges of the gap belong to the majority spin. The least direct gap within one spin lies at a point near k = (0.28, 0, 0.14). Here k is in the reciprocal axes of the conventional cell.", "In our tests on oxides of tetravalent or pentavalent Cr, so narrow a gap in r²SCAN with a U was typically a quarter of HSE06's. So it may be several times too narrow, though the only one that we could set against measurement was too wide."]}, "run_times": {"relaxation_and_ground_state": ["The learned potential PET-OMat, first guess at the structure, which DFT may not use (28 atoms): 11 s on 4 vCPUs (AMD EPYC).", "r²SCAN+U single point, 15 runs (spin-polarised): from 17 s (28 atoms, 16 k-points, light settings) to 2.3 min (28 atoms, 128 k-points) on 4 vCPUs, summing to 16 min.", "r²SCAN+U search for the lowest filling of the orbitals, 3 runs (28 atoms, 12 k-points, spin-polarised, light settings): 24 to 57 s each on 4 vCPUs, summing to 2.1 min.", "r²SCAN+U relaxation, 2 runs (28 atoms, spin-polarised): 32 s (24 k-points, 7 steps) and 70 s (54 k-points, 10 steps) on 16 vCPUs (AMD EPYC).", "r²SCAN+U single point (28 atoms, 54 k-points, light settings): 29 s on 4 vCPUs (AMD EPYC).", "r²SCAN+U single point, 15 runs (spin-polarised): from 15 s (28 atoms, 48 k-points, light settings) to 68 s (56 atoms, 60 k-points) on 16 vCPUs (AMD EPYC), summing to 8.7 min.", "r²SCAN+U relaxation, 2 runs (spin-polarised): 1.8 min (28 atoms, 54 k-points, 9 steps) and 5.9 min (56 atoms, 36 k-points, 14 steps) on 16 vCPUs (AMD EPYC).", "r²SCAN+U single point with band energies, 2 runs (28 atoms, 108 k-points, spin-polarised): 27 s (bands at 16 k-points) and 47 s (bands at 90 k-points) on 16 vCPUs (AMD EPYC).", "r²SCAN+U single point with band energies (28 atoms, 108 k-points, bands at 10 k-points, spin-polarised): 4 s on one H100 GPU.", "Together these used 6.4 vCPU-hours and 4 s of an H100."]}}